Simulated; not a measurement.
{"material": "amorphous Sn₃₈Ga₃₂In₃₀ oxide", "nominal_atomic_percent": {"Ga": 11.9, "In": 11.15, "O": 62.83, "Sn": 14.13}, "how_its_cells_were_made": "The learned potential PET-MAD-S 1.6 cooled 6 melts of about 100 atoms (starting temperature 3300 to 4100 K) at 73 to 91 K/ps, with its pressure corrected to DFT's, to 45% of their starting temperature, and then to 300 K in a few ps. VASP, in r²SCAN+rVV10 without spin, then relaxed each glass's atoms and volume at 0 K. Springs kept the hot anions from pairing. So fast a quench leaves more disorder than a real glass has, and the composition may really crystallise or unmix.", "cell": "Number 1 of 6. One cell's values scatter about the glass's.", "atoms_in_the_cell": {"Ga": 11, "In": 11, "O": 61, "Sn": 14}, "structure": {"method": "A learned potential's quench, last relaxed in r²SCAN+rVV10 by our DFT code.", "cubic_cell_side_angstrom": 10.839, "positions_angstrom": {"Ga": [[6.87, 10.01, 6.58], [3.85, 3.16, 4.45], [9.07, 9.09, 0.75], [5.64, 1.25, 8.91], [10.14, 4.24, 1.44], [0.08, 0.1, 8.04], [6.31, 4.32, 4.95], [1.89, 6.13, 0.71], [3.84, 7.0, 6.66], [2.58, 1.8, 7.22], [10.18, 0.19, 4.55]], "In": [[7.23, 4.44, 10.17], [4.78, 3.97, 7.62], [6.86, 9.0, 9.57], [7.3, 6.63, 2.35], [1.1, 5.17, 7.37], [7.7, 10.17, 3.38], [5.36, 2.15, 1.5], [0.15, 8.0, 3.26], [1.01, 10.48, 0.38], [9.71, 8.15, 6.27], [0.11, 2.87, 9.5]], "O": [[8.64, 8.04, 10.15], [9.37, 9.31, 4.39], [3.7, 5.92, 1.22], [6.3, 9.87, 4.83], [2.4, 4.31, 3.92], [1.36, 1.93, 2.9], [7.45, 4.94, 3.62], [5.25, 4.68, 9.47], [5.74, 7.33, 8.78], [3.86, 3.24, 0.72], [5.16, 0.65, 10.65], [6.73, 0.76, 2.19], [4.15, 2.03, 8.14], [1.36, 1.56, 10.45], [7.78, 8.63, 1.98], [2.72, 0.43, 1.45], [0.48, 7.1, 10.69], [10.13, 3.85, 3.23], [0.07, 7.16, 8.01], [0.73, 7.8, 5.29], [2.62, 8.27, 7.45], [0.07, 4.67, 5.62], [9.29, 0.71, 2.91], [5.2, 3.0, 5.74], [7.13, 2.85, 0.63], [4.89, 4.52, 3.64], [9.06, 5.28, 0.42], [6.98, 2.5, 8.37], [5.39, 7.18, 3.21], [2.6, 9.24, 10.57], [8.49, 6.54, 5.88], [1.11, 4.35, 0.84], [3.49, 10.09, 5.22], [5.37, 8.5, 0.17], [2.47, 2.07, 5.35], [6.12, 10.45, 8.22], [9.8, 1.54, 8.3], [1.5, 3.11, 7.86], [9.89, 2.58, 0.57], [10.69, 9.3, 1.58], [4.1, 9.68, 2.74], [5.84, 5.4, 6.42], [9.48, 6.56, 3.15], [6.48, 5.97, 0.59], [5.38, 7.99, 6.32], [7.89, 8.63, 7.4], [0.26, 9.7, 9.38], [8.09, 3.71, 5.76], [10.61, 4.75, 8.93], [8.48, 10.67, 10.8], [10.38, 1.82, 5.42], [1.76, 6.86, 2.47], [1.12, 10.32, 4.14], [3.16, 5.37, 7.1], [10.62, 10.01, 6.52], [8.06, 5.7, 8.63], [4.22, 1.77, 3.28], [1.87, 0.15, 7.46], [2.84, 6.55, 9.78], [3.33, 7.25, 4.84], [8.06, 0.47, 6.04]], "Sn": [[1.6, 8.08, 9.21], [3.55, 5.99, 3.23], [9.7, 6.39, 9.64], [9.2, 5.13, 4.58], [4.82, 6.45, 10.43], [6.96, 6.78, 7.26], [2.15, 2.57, 1.18], [4.19, 9.96, 0.73], [2.84, 0.38, 3.56], [8.4, 1.4, 1.21], [0.79, 3.13, 4.48], [8.45, 2.16, 6.9], [1.75, 9.43, 5.99], [4.8, 8.65, 4.41]]}}, "density": {"method": "The volume that VASP's r²SCAN+rVV10 gave after the learned potential's quench.", "known_error": "It was 4% from the measured density (root mean square) in 45 oxide glasses and dense films.", "g_per_cm3": 6.09}, "thermal_conductivity": {"method": "Calculated by the harmonic theory of Allen and Feldman, in r²SCAN+rVV10 without spin, by our plane-wave PAW DFT code. That relaxed the cell's atoms again at its volume, to 0.003 eV/Å, and found its force constants by perturbation theory, at 500 eV and Γ. They were interpolated to 4×4×4 wavevectors, with the long-ranged forces of the Born charges. A mode's diffusivity sums its couplings to the others by the heat flux, and we gave that sum's delta function a Gaussian's standard deviation of 1.1 meV, which is four spacings of the lower half of the modes. The modes have Bose–Einstein statistics, and the structure is frozen at every temperature. Anharmonicity, the long free paths of sound waves, any electrons' heat and a film's interfaces are left out.", "known_error": "It usually reads low, and it failed its check on films. For about 55 bulk oxide glasses at room temperature, it gave a median 0.8 of the measured value, and 0.65 to 1.1 for eight in ten. About a quarter of those were measured as diffusivities, which we multiplied by our own heat capacities. For 19 oxide and nitride films the median was 0.8 too, but that range was 0.5 to 1.6, and it predicted the changes between one laboratory's films no better than assuming none. In–Zn and In–Ga–Zn oxides read 0.45 to 0.75, and no oxide of Hf or Zr could be checked. Other temperatures are nearly unchecked, and the cold values can be much lower still, as Si₃N₄'s was at 100 K.", "cautions": ["Some of these results are doubtful; see the notes after them."], "at_300_k_w_per_m_k": 0.758, "along_x_y_and_z_at_300_k_w_per_m_k": [0.801, 0.76, 0.714], "by_temperature_w_per_m_k": {"100 K": 0.432, "150 K": 0.562, "200 K": 0.651, "250 K": 0.714, "300 K": 0.758, "400 K": 0.813, "500 K": 0.844, "600 K": 0.862}, "notes_on_the_results": {"cautions": ["In this cell, some interpolated modes away from Γ are imaginary, and are left out."]}}, "dielectric_response": {"method": "Perturbation theory in r²SCAN+rVV10 by our DFT code, on a shifted 2×2×2 mesh, with the ions' part from the harmonic modes at Γ. One soft mode can dominate that part in a cell.", "known_error": "These weren't themselves checked against measurements. In 356 oxide cells both constants were a median 2% above those of a method in VASP, whose static constant erred by about 25% against measured oxides. That one was 1.6 to 1.8 times too high for five of nine films with much La or Zr, and only 0.4 to 0.6 of the four highest measured constants, those of Nb₂O₅, SrTa₂O₆, LaLuO₃ and a bismuth borate.", "electronic_dielectric_constant": 4.01, "static_dielectric_constant": 12.3, "mean_born_charges_e": {"Ga": 2.95, "In": 3.28, "O": -2.04, "Sn": 4.01}}, "run_times": ["r²SCAN+rVV10 relaxation, perturbation theory with a field and Allen–Feldman sums in our DFT code (97 atoms): 585 s on 16 vCPUs (AMD EPYC)."]}